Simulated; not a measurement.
{"formula": "Ca2CoSi2", "space_group": "C2/m", "property": "electric field gradients and quadrupole couplings", "method": {"name": "r²SCAN", "program": "dft", "known_error": "In our tests on 74 crystals, none a known magnet or with a U, 83 quadrupole couplings lay typically 10% from the measured ones, but small ones can be far off, and in four salts with nearly degenerate d orbitals Fe's Mössbauer splittings were mostly 1.6 to 3 times too large."}, "notes": ["The gradients are for atoms at rest. Vzz is the tensor's principal value of largest size. A coupling is the size of eQVzz/h, for the isotope's tabulated quadrupole moment Q (Stone, IAEA, INDC(NDS)-0833, 2021). A site's number counts its element's sites in the structure's order.", "The gradients are those of the magnetic state, whose order, uneven filling of the orbitals or slight distortion can give a site a gradient or an asymmetry that the structure's symmetry forbids. Where it makes a site's atoms differ, the largest is given. An NQR line leaves out the hyperfine field of that order, which would split it.", "The remaining notes are on the crystal's structure and ground state.", "r²SCAN puts the magnetic metals Cr, Fe and Co too low in energy beside many of their compounds, so one that has been made can seem unstable, most of all where that element is among its competing phases."], "caution": "Some of these results are doubtful; see the notes after them.", "values": {"sites": {"Ca1": {"Vzz_1e21_V_per_m2": 0.67, "asymmetry": 0.99, "isotope": "43Ca", "quadrupole_coupling_size_MHz": 0.66, "highest_NQR_line_MHz": 0.126}, "Ca2": {"Vzz_1e21_V_per_m2": -1.29, "asymmetry": 0.34, "isotope": "43Ca", "quadrupole_coupling_size_MHz": 1.27, "highest_NQR_line_MHz": 0.269}, "Co": {"Vzz_1e21_V_per_m2": -5.11, "asymmetry": 0.32, "Vzz_axis": "at 82° to its shortest bond (to Si)", "isotope": "59Co", "quadrupole_coupling_size_MHz": 51.9, "highest_NQR_line_MHz": 11.0}, "Si1": {"Vzz_1e21_V_per_m2": 4.22, "asymmetry": 0.5}, "Si2": {"Vzz_1e21_V_per_m2": 2.28, "asymmetry": 0.29}}}, "structure": {"cell": {"a": 10.885, "b": 4.177, "c": 10.15, "beta": 120.45}, "sites": [["Ca", "4i", -0.0045, 0, 0.3288], ["Ca", "4i", 0.1878, 0, 0.1046], ["Co", "4i", 0.277, 0, 0.6233], ["Si", "4i", 0.3319, 0, 0.4353], ["Si", "4i", 0.5042, 0, 0.1254]], "relaxed_in": "r²SCAN", "starting_structure": "a guess, made by putting other elements into a structure that a learned potential had relaxed, and scaling its cell"}, "ground_state": {"method": "r²SCAN", "program": "dft", "energy_above_hull_meV_per_atom": 106, "magnetic_order": "antiferromagnetic"}, "notes_on_the_results": {"notes": ["By Löwdin's projections, Co's d orbitals hold 7.94 electrons, and dxy + dx²−y² − (dxz + dyz)/2 − dz² is −0.19, with z along the axis of Vzz. These counts move charge from anions to cations, so they compare only between sites with like neighbours, and to about 0.03 electron. A positive imbalance makes Vzz more positive, but uneven p orbitals, which aren't counted, often outweigh it.", "At Ca1, Ca2, Si1 and Si2, a coarser mesh of k-points may change the gradient by up to a quarter, or by 0.04 × 10²¹ V/m² where it is small.", "Where the asymmetry is near 1, Vzz's sign and axis say little.", "The remaining notes are on the crystal's structure and ground state.", "DFT often gives a metal weak moments that the real one lacks, so this one's may not be real."]}, "run_times": {"this_property": ["r²SCAN single point with electric field gradients, 2 runs (20 atoms, spin-polarised): 2.6 min (270 k-points) and 4.1 min (528 k-points) on 16 vCPUs (AMD EPYC).", "r²SCAN single point (20 atoms, 240 k-points, spin-polarised): 2.6 min on 16 vCPUs (AMD EPYC).", "Together these used 2.5 vCPU-hours."]}}